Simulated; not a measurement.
{"series": "Guests in ε-TaN, on the Ta site", "what_changes": "the guest", "about": "These values are gathered from the members' own records, and the series may have further members that aren't given here. A pair of members is compared in the methods that have both. The methods disagree on it if two put it in opposite orders, each by more than any stated margin, and it's otherwise too close to tell if one is within that margin. Signs are counted likewise. A percentage is null where the mean size is within the margin. Agreement between methods doesn't show that they're right.", "quantities": [{"quantity": "the solution energy from the guest's element, with the replaced atom going to its own pure element, in eV", "methods_and_checks": ["Calculated in the DFT code at 0 K, at r²SCAN's structures, which began from a learned potential's search. The other methods are single points. These solution energies haven't been checked against measurements."], "members": [{"member": "Li", "note": "Its own record lists a doubt.", "r²SCAN": 0.64, "PBEsol": 0.8, "RPBE": 0.36, "optB86b-vdW": 0.66}, {"member": "Be", "note": "Its own record lists a doubt.", "r²SCAN": 2.15, "PBEsol": 2.17, "RPBE": 1.79, "optB86b-vdW": 2.06}, {"member": "Na", "note": "Its own record lists a doubt.", "r²SCAN": 1.93, "PBEsol": 2.25, "RPBE": 1.89, "optB86b-vdW": 2.01}, {"member": "Mg", "note": "Its own record lists a doubt.", "r²SCAN": 0.47, "PBEsol": 0.67, "RPBE": 0.41, "optB86b-vdW": 0.51}, {"member": "Al", "note": "Its own record lists a doubt.", "r²SCAN": 1.43, "PBEsol": 1.36, "RPBE": 1.3, "optB86b-vdW": 1.31}, {"member": "Si", "note": "Its own record lists a doubt.", "r²SCAN": 2.92, "PBEsol": 2.54, "RPBE": 2.63, "optB86b-vdW": 2.65}, {"member": "K", "note": "Its own record lists a doubt.", "r²SCAN": 5.27, "PBEsol": 4.98, "RPBE": 5.18, "optB86b-vdW": 4.84}, {"member": "Ca", "note": "Its own record lists a doubt.", "r²SCAN": 0.52, "PBEsol": 0.58, "RPBE": 0.56, "optB86b-vdW": 0.36}, {"member": "Sc", "note": "Its own record lists a doubt.", "r²SCAN": -2.0, "PBEsol": -1.86, "RPBE": -1.85, "optB86b-vdW": -1.96}, {"member": "Ti", "note": "Its own record lists a doubt.", "r²SCAN": -1.47, "PBEsol": -1.39, "RPBE": -1.37, "optB86b-vdW": -1.42}, {"member": "V", "note": "Its own record lists a doubt.", "r²SCAN": 0.43, "PBEsol": 0.41, "RPBE": 0.34, "optB86b-vdW": 0.41}, {"member": "Cr", "note": "Its own record lists a doubt.", "r²SCAN": 1.69, "PBEsol": 1.84, "RPBE": 1.58, "optB86b-vdW": 1.78}, {"member": "Mn", "note": "Its own record lists a doubt.", "r²SCAN": 1.57, "PBEsol": 2.05, "RPBE": 1.65, "optB86b-vdW": 1.94}, {"member": "Fe", "note": "Its own record lists a doubt.", "r²SCAN": 2.39, "PBEsol": 2.54, "RPBE": 2.27, "optB86b-vdW": 2.49}, {"member": "Co", "note": "Its own record lists a doubt.", "r²SCAN": 2.99, "PBEsol": 3.14, "RPBE": 2.85, "optB86b-vdW": 3.08}, {"member": "Ni", "note": "Its own record lists a doubt.", "r²SCAN": 3.23, "PBEsol": 3.56, "RPBE": 3.1, "optB86b-vdW": 3.46}, {"member": "Cu", "note": "Its own record lists a doubt.", "r²SCAN": 3.56, "PBEsol": 3.4, "RPBE": 3.2, "optB86b-vdW": 3.37}, {"member": "Zn", "note": "Its own record lists a doubt.", "r²SCAN": 3.14, "PBEsol": 3.04, "RPBE": 2.91, "optB86b-vdW": 3.03}, {"member": "Ga", "note": "Its own record lists a doubt.", "r²SCAN": 3.28, "PBEsol": 3.09, "RPBE": 3.06, "optB86b-vdW": 3.14}, {"member": "Ge", "note": "Its own record lists a doubt.", "r²SCAN": 3.9, "PBEsol": 3.36, "RPBE": 3.34, "optB86b-vdW": 3.42}, {"member": "Y", "note": "Its own record lists a doubt.", "r²SCAN": -0.57, "PBEsol": -0.49, "RPBE": -0.57, "optB86b-vdW": -0.63}, {"member": "Zr", "note": "Its own record lists a doubt.", "r²SCAN": -1.45, "PBEsol": -1.37, "RPBE": -1.4, "optB86b-vdW": -1.43}, {"member": "Mo", "note": "Its own record lists a doubt.", "r²SCAN": 1.79, "PBEsol": 1.66, "RPBE": 1.61, "optB86b-vdW": 1.66}, {"member": "Ru", "note": "Its own record lists a doubt.", "r²SCAN": 3.31, "PBEsol": 3.28, "RPBE": 3.06, "optB86b-vdW": 3.22}, {"member": "Rh", "note": "Its own record lists a doubt.", "r²SCAN": 3.38, "PBEsol": 3.36, "RPBE": 3.11, "optB86b-vdW": 3.3}, {"member": "Pd", "note": "Its own record lists a doubt.", "r²SCAN": 3.88, "PBEsol": 3.63, "RPBE": 3.45, "optB86b-vdW": 3.65}, {"member": "Ag", "note": "Its own record lists a doubt.", "r²SCAN": 4.73, "PBEsol": 4.45, "RPBE": 4.32, "optB86b-vdW": 4.45}, {"member": "Cd", "note": "Its own record lists a doubt.", "r²SCAN": 4.33, "PBEsol": 4.17, "RPBE": 4.11, "optB86b-vdW": 4.17}, {"member": "In", "note": "Its own record lists a doubt.", "r²SCAN": 4.07, "PBEsol": 3.95, "RPBE": 3.96, "optB86b-vdW": 4.0}, {"member": "Sn", "note": "Its own record lists a doubt.", "r²SCAN": 4.21, "PBEsol": 3.91, "RPBE": 3.87, "optB86b-vdW": 3.96}, {"member": "Sb", "note": "Its own record lists a doubt.", "r²SCAN": 4.75, "PBEsol": 4.25, "RPBE": 4.29, "optB86b-vdW": 4.35}, {"member": "La", "note": "Its own record lists a doubt.", "r²SCAN": 1.98, "PBEsol": 1.75, "RPBE": 1.77, "optB86b-vdW": 1.68}, {"member": "Hf", "note": "Its own record lists a doubt.", "r²SCAN": -1.5, "PBEsol": -1.39, "RPBE": -1.36, "optB86b-vdW": -1.43}, {"member": "W", "note": "Its own record lists a doubt.", "r²SCAN": 2.0, "PBEsol": 1.84, "RPBE": 1.81, "optB86b-vdW": 1.83}, {"member": "Re", "note": "Its own record lists a doubt.", "r²SCAN": 3.33, "PBEsol": 3.19, "RPBE": 3.09, "optB86b-vdW": 3.16}, {"member": "Os", "note": "Its own record lists a doubt.", "r²SCAN": 4.14, "PBEsol": 4.05, "RPBE": 3.85, "optB86b-vdW": 3.97}, {"member": "Ir", "note": "Its own record lists a doubt.", "r²SCAN": 3.95, "PBEsol": 3.91, "RPBE": 3.67, "optB86b-vdW": 3.83}, {"member": "Pt", "note": "Its own record lists a doubt.", "r²SCAN": 4.27, "PBEsol": 4.05, "RPBE": 3.81, "optB86b-vdW": 4.04}, {"member": "Au", "note": "Its own record lists a doubt.", "r²SCAN": 5.3, "PBEsol": 4.95, "RPBE": 4.82, "optB86b-vdW": 4.97}, {"member": "Bi", "note": "Its own record lists a doubt.", "r²SCAN": 5.55, "PBEsol": 5.03, "RPBE": 5.08, "optB86b-vdW": 5.08}], "agreement": {"margin": 0.05, "PBEsol against r²SCAN": {"on_each_member's_sign": {"agree": 40, "disagree": 0}, "on_each_pair's_order": {"agree": 736, "disagree": 15, "too_close_to_tell": 29}, "mean_difference": -0.0695, "mean_absolute_difference_as_percent_of_the_mean_size": 6.9, "mean_absolute_difference_in_changes_between_members_as_percent_of_their_mean_size": 11.7}, "RPBE against r²SCAN": {"on_each_member's_sign": {"agree": 40, "disagree": 0}, "on_each_pair's_order": {"agree": 742, "disagree": 9, "too_close_to_tell": 29}, "mean_difference": -0.198, "mean_absolute_difference_as_percent_of_the_mean_size": 8.0, "mean_absolute_difference_in_changes_between_members_as_percent_of_their_mean_size": 9.3}, "optB86b-vdW against r²SCAN": {"on_each_member's_sign": {"agree": 40, "disagree": 0}, "on_each_pair's_order": {"agree": 742, "disagree": 11, "too_close_to_tell": 27}, "mean_difference": -0.113, "mean_absolute_difference_as_percent_of_the_mean_size": 6.1, "mean_absolute_difference_in_changes_between_members_as_percent_of_their_mean_size": 9.2}}}, {"quantity": "the migration barrier of the guest and a vacancy as a pair, along the easiest direction, in eV", "methods_and_checks": ["Calculated in the DFT code at 0 K, at r²SCAN's structures, which began from a learned potential's search. The other methods are single points. In compounds, activation energies were on average 51% off the measured ones, and 9 of 10 were too high. That misses our mark for the values."], "members": [{"member": "Li", "note": "Its own record lists a doubt.", "r²SCAN": 4.07, "PBEsol": 4.17, "RPBE": 3.84, "optB86b-vdW": 4.06}, {"member": "Be", "note": "Its own record lists a doubt.", "r²SCAN": 4.36, "PBEsol": 4.1, "RPBE": 3.9, "optB86b-vdW": 4.17}, {"member": "Na", "note": "Its own record lists a doubt.", "r²SCAN": 4.0, "PBEsol": 4.1, "RPBE": 3.77, "optB86b-vdW": 3.98}, {"member": "Mg", "note": "Its own record lists a doubt.", "r²SCAN": 3.94, "PBEsol": 4.04, "RPBE": 3.74, "optB86b-vdW": 3.91}, {"member": "Al", "note": "Its own record lists a doubt.", "r²SCAN": 3.68, "PBEsol": 3.82, "RPBE": 3.49, "optB86b-vdW": 3.65}, {"member": "Si", "note": "Its own record lists a doubt.", "r²SCAN": 3.96, "PBEsol": 3.81, "RPBE": 3.74, "optB86b-vdW": 3.81}, {"member": "K", "note": "Its own record lists a doubt.", "r²SCAN": 5.34, "PBEsol": 5.57, "RPBE": 4.91, "optB86b-vdW": 5.23}, {"member": "Ca", "note": "Its own record lists a doubt.", "r²SCAN": 3.73, "PBEsol": 3.86, "RPBE": 3.53, "optB86b-vdW": 3.73}, {"member": "Sc", "note": "Its own record lists a doubt.", "r²SCAN": 3.85, "PBEsol": 3.97, "RPBE": 3.67, "optB86b-vdW": 3.84}, {"member": "Ti", "note": "Its own record lists a doubt.", "r²SCAN": 3.84, "PBEsol": 3.92, "RPBE": 3.65, "optB86b-vdW": 3.8}, {"member": "V", "note": "Its own record lists a doubt.", "r²SCAN": 3.93, "PBEsol": 4.03, "RPBE": 3.76, "optB86b-vdW": 3.88}, {"member": "Cr", "note": "Its own record lists a doubt.", "r²SCAN": 3.58, "PBEsol": 3.66, "RPBE": 3.48, "optB86b-vdW": 3.56}, {"member": "Mn", "note": "Its own record lists a doubt.", "r²SCAN": 3.55, "PBEsol": 3.55, "RPBE": 3.39, "optB86b-vdW": 3.46}, {"member": "Fe", "note": "Its own record lists a doubt.", "r²SCAN": 3.58, "PBEsol": 3.64, "RPBE": 3.43, "optB86b-vdW": 3.54}, {"member": "Co", "note": "Its own record lists a doubt.", "r²SCAN": 3.51, "PBEsol": 3.62, "RPBE": 3.04, "optB86b-vdW": 3.39}, {"member": "Ni", "note": "Its own record lists a doubt.", "r²SCAN": 3.39, "PBEsol": 3.55, "RPBE": 2.99, "optB86b-vdW": 3.32}, {"member": "Cu", "note": "Its own record lists a doubt.", "r²SCAN": 3.59, "PBEsol": 3.83, "RPBE": 3.23, "optB86b-vdW": 3.59}, {"member": "Zn", "note": "Its own record lists a doubt.", "r²SCAN": 3.86, "PBEsol": 4.22, "RPBE": 3.53, "optB86b-vdW": 3.87}, {"member": "Ga", "note": "Its own record lists a doubt.", "r²SCAN": 3.96, "PBEsol": 3.88, "RPBE": 3.88, "optB86b-vdW": 3.88}, {"member": "Ge", "note": "Its own record lists a doubt.", "r²SCAN": 4.0, "PBEsol": 4.2, "RPBE": 3.72, "optB86b-vdW": 4.08}, {"member": "Y", "note": "Its own record lists a doubt.", "r²SCAN": 3.58, "PBEsol": 3.66, "RPBE": 3.42, "optB86b-vdW": 3.54}, {"member": "Zr", "note": "Its own record lists a doubt.", "r²SCAN": 3.58, "PBEsol": 3.68, "RPBE": 3.42, "optB86b-vdW": 3.57}, {"member": "Mo", "note": "Its own record lists a doubt.", "r²SCAN": 4.36, "PBEsol": 4.42, "RPBE": 4.17, "optB86b-vdW": 4.29}, {"member": "Ru", "note": "Its own record lists a doubt.", "r²SCAN": 3.53, "PBEsol": 3.72, "RPBE": 3.2, "optB86b-vdW": 3.52}, {"member": "Rh", "note": "Its own record lists a doubt.", "r²SCAN": 3.46, "PBEsol": 3.58, "RPBE": 3.16, "optB86b-vdW": 3.48}, {"member": "Pd", "note": "Its own record lists a doubt.", "r²SCAN": 3.75, "PBEsol": 3.97, "RPBE": 3.39, "optB86b-vdW": 3.79}, {"member": "Ag", "note": "Its own record lists a doubt.", "r²SCAN": 4.34, "PBEsol": 4.43, "RPBE": 3.98, "optB86b-vdW": 4.26}, {"member": "Cd", "note": "Its own record lists a doubt.", "r²SCAN": 4.5, "PBEsol": 4.95, "RPBE": 4.21, "optB86b-vdW": 4.67}, {"member": "In", "note": "Its own record lists a doubt.", "r²SCAN": 4.27, "PBEsol": 4.39, "RPBE": 4.0, "optB86b-vdW": 4.26}, {"member": "Sn", "note": "Its own record lists a doubt.", "r²SCAN": 4.74, "PBEsol": 4.58, "RPBE": 4.46, "optB86b-vdW": 4.53}, {"member": "Sb", "note": "Its own record lists a doubt.", "r²SCAN": 4.73, "PBEsol": 4.61, "RPBE": 4.48, "optB86b-vdW": 4.55}, {"member": "La", "note": "Its own record lists a doubt.", "r²SCAN": 5.31, "PBEsol": 5.51, "RPBE": 4.68, "optB86b-vdW": 5.31}, {"member": "Hf", "note": "Its own record lists a doubt.", "r²SCAN": 3.59, "PBEsol": 3.69, "RPBE": 3.43, "optB86b-vdW": 3.57}, {"member": "Ta (the host's own)", "note": "Its own record lists a doubt.", "r²SCAN": 3.46, "PBEsol": 3.54, "RPBE": 3.31, "optB86b-vdW": 3.42}, {"member": "W", "note": "Its own record lists a doubt.", "r²SCAN": 4.41, "PBEsol": 4.5, "RPBE": 4.21, "optB86b-vdW": 4.35}, {"member": "Re", "note": "Its own record lists a doubt.", "r²SCAN": 4.06, "PBEsol": 3.95, "RPBE": 3.83, "optB86b-vdW": 3.89}, {"member": "Os", "note": "Its own record lists a doubt.", "r²SCAN": 3.64, "PBEsol": 3.75, "RPBE": 3.3, "optB86b-vdW": 3.64}, {"member": "Ir", "note": "Its own record lists a doubt.", "r²SCAN": 3.5, "PBEsol": 3.63, "RPBE": 3.2, "optB86b-vdW": 3.52}, {"member": "Pt", "note": "Its own record lists a doubt.", "r²SCAN": 3.6, "PBEsol": 3.66, "RPBE": 3.34, "optB86b-vdW": 3.57}, {"member": "Au", "note": "Its own record lists a doubt.", "r²SCAN": 4.16, "PBEsol": 4.2, "RPBE": 3.8, "optB86b-vdW": 4.02}, {"member": "Bi", "note": "Its own record lists a doubt.", "r²SCAN": 4.95, "PBEsol": 4.82, "RPBE": 4.62, "optB86b-vdW": 4.71}], "agreement": {"margin": 0.05, "PBEsol against r²SCAN": {"on_each_member's_sign": {"agree": 41, "disagree": 0}, "on_each_pair's_order": {"agree": 687, "disagree": 24, "too_close_to_tell": 109}, "mean_difference": 0.0863, "mean_absolute_difference_as_percent_of_the_mean_size": 3.4, "mean_absolute_difference_in_changes_between_members_as_percent_of_their_mean_size": 26.5}, "RPBE against r²SCAN": {"on_each_member's_sign": {"agree": 41, "disagree": 0}, "on_each_pair's_order": {"agree": 706, "disagree": 11, "too_close_to_tell": 103}, "mean_difference": -0.267, "mean_absolute_difference_as_percent_of_the_mean_size": 6.7, "mean_absolute_difference_in_changes_between_members_as_percent_of_their_mean_size": 23.0}, "optB86b-vdW against r²SCAN": {"on_each_member's_sign": {"agree": 41, "disagree": 0}, "on_each_pair's_order": {"agree": 710, "disagree": 7, "too_close_to_tell": 103}, "mean_difference": -0.0495, "mean_absolute_difference_as_percent_of_the_mean_size": 1.7, "mean_absolute_difference_in_changes_between_members_as_percent_of_their_mean_size": 16.0}}}, {"quantity": "the activation energy at a fixed concentration of vacancies, in eV", "methods_and_checks": ["Calculated in the DFT code at 0 K, at r²SCAN's structures, which began from a learned potential's search. The other methods are single points. In compounds, activation energies were on average 51% off the measured ones, and 9 of 10 were too high. That misses our mark for the values."], "members": [{"member": "Li", "note": "Its own record lists a doubt.", "r²SCAN": 4.64, "PBEsol": 4.7, "RPBE": 4.32, "optB86b-vdW": 4.57}, {"member": "Be", "note": "Its own record lists a doubt.", "r²SCAN": 3.93, "PBEsol": 3.88, "RPBE": 3.51, "optB86b-vdW": 3.81}, {"member": "Na", "note": "Its own record lists a doubt.", "r²SCAN": 4.55, "PBEsol": 4.61, "RPBE": 4.23, "optB86b-vdW": 4.48}, {"member": "Mg", "note": "Its own record lists a doubt.", "r²SCAN": 4.44, "PBEsol": 4.48, "RPBE": 4.16, "optB86b-vdW": 4.35}, {"member": "Al", "note": "Its own record lists a doubt.", "r²SCAN": 4.05, "PBEsol": 4.19, "RPBE": 3.79, "optB86b-vdW": 4.02}, {"member": "Si", "note": "Its own record lists a doubt.", "r²SCAN": 3.98, "PBEsol": 3.85, "RPBE": 3.77, "optB86b-vdW": 3.84}, {"member": "K", "note": "Its own record lists a doubt.", "r²SCAN": 4.21, "PBEsol": 4.48, "RPBE": 3.95, "optB86b-vdW": 4.22}, {"member": "Ca", "note": "Its own record lists a doubt.", "r²SCAN": 4.23, "PBEsol": 4.31, "RPBE": 3.95, "optB86b-vdW": 4.18}, {"member": "Sc", "note": "Its own record lists a doubt.", "r²SCAN": 4.25, "PBEsol": 4.31, "RPBE": 3.99, "optB86b-vdW": 4.18}, {"member": "Ti", "note": "Its own record lists a doubt.", "r²SCAN": 4.06, "PBEsol": 4.11, "RPBE": 3.84, "optB86b-vdW": 3.99}, {"member": "V", "note": "Its own record lists a doubt.", "r²SCAN": 3.94, "PBEsol": 4.05, "RPBE": 3.78, "optB86b-vdW": 3.89}, {"member": "Cr", "note": "Its own record lists a doubt.", "r²SCAN": 3.75, "PBEsol": 3.74, "RPBE": 3.58, "optB86b-vdW": 3.66}, {"member": "Mn", "note": "Its own record lists a doubt.", "r²SCAN": 3.96, "PBEsol": 3.86, "RPBE": 3.71, "optB86b-vdW": 3.78}, {"member": "Fe", "note": "Its own record lists a doubt.", "r²SCAN": 3.88, "PBEsol": 3.87, "RPBE": 3.65, "optB86b-vdW": 3.77}, {"member": "Co", "note": "Its own record lists a doubt.", "r²SCAN": 3.78, "PBEsol": 3.71, "RPBE": 3.32, "optB86b-vdW": 3.62}, {"member": "Ni", "note": "Its own record lists a doubt.", "r²SCAN": 3.64, "PBEsol": 3.39, "RPBE": 3.17, "optB86b-vdW": 3.36}, {"member": "Cu", "note": "Its own record lists a doubt.", "r²SCAN": 3.84, "PBEsol": 4.0, "RPBE": 3.58, "optB86b-vdW": 3.88}, {"member": "Zn", "note": "Its own record lists a doubt.", "r²SCAN": 4.07, "PBEsol": 4.33, "RPBE": 3.83, "optB86b-vdW": 4.11}, {"member": "Ga", "note": "Its own record lists a doubt.", "r²SCAN": 4.07, "PBEsol": 4.19, "RPBE": 3.87, "optB86b-vdW": 4.05}, {"member": "Ge", "note": "Its own record lists a doubt.", "r²SCAN": 4.29, "PBEsol": 4.53, "RPBE": 4.01, "optB86b-vdW": 4.4}, {"member": "Y", "note": "Its own record lists a doubt.", "r²SCAN": 3.95, "PBEsol": 3.98, "RPBE": 3.72, "optB86b-vdW": 3.86}, {"member": "Zr", "note": "Its own record lists a doubt.", "r²SCAN": 3.78, "PBEsol": 3.86, "RPBE": 3.59, "optB86b-vdW": 3.74}, {"member": "Mo", "note": "Its own record lists a doubt.", "r²SCAN": 3.95, "PBEsol": 4.05, "RPBE": 3.82, "optB86b-vdW": 3.92}, {"member": "Ru", "note": "Its own record lists a doubt.", "r²SCAN": 3.52, "PBEsol": 3.63, "RPBE": 3.18, "optB86b-vdW": 3.53}, {"member": "Rh", "note": "Its own record lists a doubt.", "r²SCAN": 3.5, "PBEsol": 3.64, "RPBE": 3.19, "optB86b-vdW": 3.55}, {"member": "Pd", "note": "Its own record lists a doubt.", "r²SCAN": 3.64, "PBEsol": 3.83, "RPBE": 3.48, "optB86b-vdW": 3.69}, {"member": "Ag", "note": "Its own record lists a doubt.", "r²SCAN": 4.1, "PBEsol": 4.18, "RPBE": 3.92, "optB86b-vdW": 4.06}, {"member": "Cd", "note": "Its own record lists a doubt.", "r²SCAN": 4.41, "PBEsol": 4.73, "RPBE": 4.23, "optB86b-vdW": 4.51}, {"member": "In", "note": "Its own record lists a doubt.", "r²SCAN": 4.57, "PBEsol": 4.68, "RPBE": 4.25, "optB86b-vdW": 4.54}, {"member": "Sn", "note": "Its own record lists a doubt.", "r²SCAN": 4.86, "PBEsol": 4.72, "RPBE": 4.58, "optB86b-vdW": 4.66}, {"member": "Sb", "note": "Its own record lists a doubt.", "r²SCAN": 4.69, "PBEsol": 4.6, "RPBE": 4.46, "optB86b-vdW": 4.55}, {"member": "La", "note": "Its own record lists a doubt.", "r²SCAN": 4.75, "PBEsol": 4.89, "RPBE": 4.33, "optB86b-vdW": 4.75}, {"member": "Hf", "note": "Its own record lists a doubt.", "r²SCAN": 3.8, "PBEsol": 3.87, "RPBE": 3.59, "optB86b-vdW": 3.75}, {"member": "W", "note": "Its own record lists a doubt.", "r²SCAN": 3.95, "PBEsol": 4.08, "RPBE": 3.81, "optB86b-vdW": 3.94}, {"member": "Re", "note": "Its own record lists a doubt.", "r²SCAN": 3.31, "PBEsol": 3.27, "RPBE": 3.17, "optB86b-vdW": 3.23}, {"member": "Os", "note": "Its own record lists a doubt.", "r²SCAN": 3.34, "PBEsol": 3.47, "RPBE": 3.04, "optB86b-vdW": 3.37}, {"member": "Ir", "note": "Its own record lists a doubt.", "r²SCAN": 3.44, "PBEsol": 3.58, "RPBE": 3.13, "optB86b-vdW": 3.49}, {"member": "Pt", "note": "Its own record lists a doubt.", "r²SCAN": 3.49, "PBEsol": 3.68, "RPBE": 3.36, "optB86b-vdW": 3.54}, {"member": "Au", "note": "Its own record lists a doubt.", "r²SCAN": 3.85, "PBEsol": 3.84, "RPBE": 3.66, "optB86b-vdW": 3.7}, {"member": "Bi", "note": "Its own record lists a doubt.", "r²SCAN": 4.87, "PBEsol": 4.71, "RPBE": 4.54, "optB86b-vdW": 4.65}], "agreement": {"margin": 0.05, "PBEsol against r²SCAN": {"on_each_member's_sign": {"agree": 40, "disagree": 0}, "on_each_pair's_order": {"agree": 666, "disagree": 15, "too_close_to_tell": 99}, "mean_difference": 0.0638, "mean_absolute_difference_as_percent_of_the_mean_size": 2.9, "mean_absolute_difference_in_changes_between_members_as_percent_of_their_mean_size": 29.6}, "RPBE against r²SCAN": {"on_each_member's_sign": {"agree": 40, "disagree": 0}, "on_each_pair's_order": {"agree": 687, "disagree": 8, "too_close_to_tell": 85}, "mean_difference": -0.257, "mean_absolute_difference_as_percent_of_the_mean_size": 6.4, "mean_absolute_difference_in_changes_between_members_as_percent_of_their_mean_size": 20.6}, "optB86b-vdW against r²SCAN": {"on_each_member's_sign": {"agree": 40, "disagree": 0}, "on_each_pair's_order": {"agree": 691, "disagree": 9, "too_close_to_tell": 80}, "mean_difference": -0.0535, "mean_absolute_difference_as_percent_of_the_mean_size": 2.0, "mean_absolute_difference_in_changes_between_members_as_percent_of_their_mean_size": 21.1}}}, {"quantity": "the binding energy of the lowest pair of the guest and a vacancy, positive where they attract, in eV", "methods_and_checks": ["Calculated in the DFT code at 0 K, at r²SCAN's structures, which began from a learned potential's search. The other methods are single points. In compounds, activation energies were on average 51% off the measured ones, and 9 of 10 were too high. That misses our mark for the values."], "members": [{"member": "Li", "note": "Its own record lists a doubt.", "r²SCAN": -0.57, "PBEsol": -0.52, "RPBE": -0.48, "optB86b-vdW": -0.51}, {"member": "Be", "note": "Its own record lists a doubt.", "r²SCAN": 0.43, "PBEsol": 0.22, "RPBE": 0.39, "optB86b-vdW": 0.36}, {"member": "Na", "note": "Its own record lists a doubt.", "r²SCAN": -0.55, "PBEsol": -0.51, "RPBE": -0.46, "optB86b-vdW": -0.5}, {"member": "Mg", "note": "Its own record lists a doubt.", "r²SCAN": -0.5, "PBEsol": -0.44, "RPBE": -0.42, "optB86b-vdW": -0.44}, {"member": "Al", "note": "Its own record lists a doubt.", "r²SCAN": -0.37, "PBEsol": -0.36, "RPBE": -0.3, "optB86b-vdW": -0.36}, {"member": "Si", "note": "Its own record lists a doubt.", "r²SCAN": -0.02, "PBEsol": -0.04, "RPBE": -0.04, "optB86b-vdW": -0.03}, {"member": "K", "note": "Its own record lists a doubt.", "r²SCAN": 1.12, "PBEsol": 1.09, "RPBE": 0.95, "optB86b-vdW": 1.01}, {"member": "Ca", "note": "Its own record lists a doubt.", "r²SCAN": -0.5, "PBEsol": -0.45, "RPBE": -0.42, "optB86b-vdW": -0.45}, {"member": "Sc", "note": "Its own record lists a doubt.", "r²SCAN": -0.39, "PBEsol": -0.34, "RPBE": -0.32, "optB86b-vdW": -0.34}, {"member": "Ti", "note": "Its own record lists a doubt.", "r²SCAN": -0.22, "PBEsol": -0.19, "RPBE": -0.19, "optB86b-vdW": -0.19}, {"member": "V", "note": "Its own record lists a doubt.", "r²SCAN": -0.01, "PBEsol": -0.01, "RPBE": -0.01, "optB86b-vdW": -0.01}, {"member": "Cr", "note": "Its own record lists a doubt.", "r²SCAN": -0.17, "PBEsol": -0.09, "RPBE": -0.11, "optB86b-vdW": -0.1}, {"member": "Mn", "note": "Its own record lists a doubt.", "r²SCAN": -0.42, "PBEsol": -0.31, "RPBE": -0.32, "optB86b-vdW": -0.32}, {"member": "Fe", "note": "Its own record lists a doubt.", "r²SCAN": -0.29, "PBEsol": -0.23, "RPBE": -0.22, "optB86b-vdW": -0.23}, {"member": "Co", "note": "Its own record lists a doubt.", "r²SCAN": -0.27, "PBEsol": -0.08, "RPBE": -0.27, "optB86b-vdW": -0.23}, {"member": "Ni", "note": "Its own record lists a doubt.", "r²SCAN": -0.25, "PBEsol": 0.16, "RPBE": -0.18, "optB86b-vdW": -0.04}, {"member": "Cu", "note": "Its own record lists a doubt.", "r²SCAN": -0.25, "PBEsol": -0.17, "RPBE": -0.34, "optB86b-vdW": -0.29}, {"member": "Zn", "note": "Its own record lists a doubt.", "r²SCAN": -0.21, "PBEsol": -0.11, "RPBE": -0.3, "optB86b-vdW": -0.23}, {"member": "Ga", "note": "Its own record lists a doubt.", "r²SCAN": -0.1, "PBEsol": -0.31, "RPBE": 0.01, "optB86b-vdW": -0.17}, {"member": "Ge", "note": "Its own record lists a doubt.", "r²SCAN": -0.29, "PBEsol": -0.33, "RPBE": -0.29, "optB86b-vdW": -0.32}, {"member": "Y", "note": "Its own record lists a doubt.", "r²SCAN": -0.37, "PBEsol": -0.32, "RPBE": -0.31, "optB86b-vdW": -0.32}, {"member": "Zr", "note": "Its own record lists a doubt.", "r²SCAN": -0.2, "PBEsol": -0.17, "RPBE": -0.17, "optB86b-vdW": -0.17}, {"member": "Mo", "note": "Its own record lists a doubt.", "r²SCAN": 0.41, "PBEsol": 0.37, "RPBE": 0.35, "optB86b-vdW": 0.36}, {"member": "Ru", "note": "Its own record lists a doubt.", "r²SCAN": 0.0, "PBEsol": 0.09, "RPBE": 0.01, "optB86b-vdW": -0.02}, {"member": "Rh", "note": "Its own record lists a doubt.", "r²SCAN": -0.04, "PBEsol": -0.06, "RPBE": -0.03, "optB86b-vdW": -0.06}, {"member": "Pd", "note": "Its own record lists a doubt.", "r²SCAN": 0.11, "PBEsol": 0.14, "RPBE": -0.09, "optB86b-vdW": 0.09}, {"member": "Ag", "note": "Its own record lists a doubt.", "r²SCAN": 0.24, "PBEsol": 0.25, "RPBE": 0.07, "optB86b-vdW": 0.2}, {"member": "Cd", "note": "Its own record lists a doubt.", "r²SCAN": 0.1, "PBEsol": 0.22, "RPBE": -0.03, "optB86b-vdW": 0.17}, {"member": "In", "note": "Its own record lists a doubt.", "r²SCAN": -0.3, "PBEsol": -0.3, "RPBE": -0.25, "optB86b-vdW": -0.28}, {"member": "Sn", "note": "Its own record lists a doubt.", "r²SCAN": -0.12, "PBEsol": -0.14, "RPBE": -0.11, "optB86b-vdW": -0.13}, {"member": "Sb", "note": "Its own record lists a doubt.", "r²SCAN": 0.04, "PBEsol": 0.01, "RPBE": 0.02, "optB86b-vdW": 0.01}, {"member": "La", "note": "Its own record lists a doubt.", "r²SCAN": 0.56, "PBEsol": 0.62, "RPBE": 0.35, "optB86b-vdW": 0.56}, {"member": "Hf", "note": "Its own record lists a doubt.", "r²SCAN": -0.21, "PBEsol": -0.17, "RPBE": -0.17, "optB86b-vdW": -0.17}, {"member": "W", "note": "Its own record lists a doubt.", "r²SCAN": 0.46, "PBEsol": 0.42, "RPBE": 0.4, "optB86b-vdW": 0.41}, {"member": "Re", "note": "Its own record lists a doubt.", "r²SCAN": 0.75, "PBEsol": 0.67, "RPBE": 0.66, "optB86b-vdW": 0.66}, {"member": "Os", "note": "Its own record lists a doubt.", "r²SCAN": 0.3, "PBEsol": 0.28, "RPBE": 0.26, "optB86b-vdW": 0.26}, {"member": "Ir", "note": "Its own record lists a doubt.", "r²SCAN": 0.07, "PBEsol": 0.05, "RPBE": 0.07, "optB86b-vdW": 0.04}, {"member": "Pt", "note": "Its own record lists a doubt.", "r²SCAN": 0.1, "PBEsol": -0.02, "RPBE": -0.02, "optB86b-vdW": 0.03}, {"member": "Au", "note": "Its own record lists a doubt.", "r²SCAN": 0.32, "PBEsol": 0.37, "RPBE": 0.14, "optB86b-vdW": 0.32}, {"member": "Bi", "note": "Its own record lists a doubt.", "r²SCAN": 0.08, "PBEsol": 0.11, "RPBE": 0.08, "optB86b-vdW": 0.06}], "agreement": {"margin": 0.05, "PBEsol against r²SCAN": {"on_each_member's_sign": {"agree": 32, "disagree": 1, "too_close_to_tell": 7}, "on_each_pair's_order": {"agree": 643, "disagree": 24, "too_close_to_tell": 113}, "mean_difference": 0.0232, "mean_absolute_difference_as_percent_of_the_mean_size": 23.3, "mean_absolute_difference_in_changes_between_members_as_percent_of_their_mean_size": 24.3}, "RPBE against r²SCAN": {"on_each_member's_sign": {"agree": 31, "disagree": 1, "too_close_to_tell": 8}, "on_each_pair's_order": {"agree": 654, "disagree": 6, "too_close_to_tell": 120}, "mean_difference": -0.014, "mean_absolute_difference_as_percent_of_the_mean_size": 24.1, "mean_absolute_difference_in_changes_between_members_as_percent_of_their_mean_size": 24.9}, "optB86b-vdW against r²SCAN": {"on_each_member's_sign": {"agree": 32, "disagree": 0, "too_close_to_tell": 8}, "on_each_pair's_order": {"agree": 674, "disagree": 4, "too_close_to_tell": 102}, "mean_difference": 0.004, "mean_absolute_difference_as_percent_of_the_mean_size": 15.7, "mean_absolute_difference_in_changes_between_members_as_percent_of_their_mean_size": 16.0}}}]}